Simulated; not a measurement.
{"formula": "Pd5Ge", "space_group": "C2/m", "property": "surface energy and work function", "of": {"face": "(1 1 0)", "termination": "Pd, with Pd at 0.09 Å and Ge at 0.18 Å beneath it as cut"}, "method": {"name": "r²SCAN on a slab", "program": "dft", "known_error": "In our r²SCAN tests, work functions were 0.2 eV too low on average and up to 0.7 (37 faces of 16 crystals), and five elements' mean surface energies within 21% of measurement; compounds' are untested."}, "notes": ["The surface stress is rough: in our test on one face of a metal, it went from 0.8 to 1.9 N/m with the mesh and the thickness.", "The cut breaks 32.4 Pd–Pd (2.73 to 2.93 Å) and 10.0 Pd–Ge (2.48 to 2.65 Å) bonds per nm², for the two new faces together.", "The slab is bare and stoichiometric. A learned potential (PET-OMat) chose its cut and starting positions, from which r²SCAN relaxed it. A reconstruction may have been missed, and no other thickness was tried."], "structure": {"cell": {"a": 5.536, "b": 7.731, "c": 8.464, "beta": 98.1}, "sites": [["Pd", "4g", 0, 0.1876, 0], ["Pd", "4i", 0.2553, 0, 0.506], ["Pd", "4i", 0.345, 0, 0.8528], ["Pd", "8j", 0.035, 0.2415, 0.6737], ["Ge", "4i", 0.2269, 0, 0.2073]], "relaxed_in": "r²SCAN", "starting_structure": "a calculated one from the Materials Project", "slab": {"atoms": 36, "thickness_A": 13.4, "surface_cell": {"a": 4.75, "b": 8.46, "gamma": 94.7}}}, "values": {"surface_energy_J_per_m2": 1.42, "work_function_eV": 4.98, "tensile_surface_stress_averaged_over_directions_N_per_m": 2.3, "outer_atoms_move_out_from_slab_middle_A": {"Pd": -0.17}}, "ground_state": {"method": "r²SCAN", "program": "dft", "energy_above_hull_meV_per_atom": 0, "magnetic_order": "none"}, "notes_on_the_results": {"notes": ["Another cut of this face gives 1.45 J/m²."]}, "run_times": {"this_property": ["The learned potential PET-OMat, first guess at the structure, which DFT may not use (12 atoms): 15 s on 4 vCPUs (AMD EPYC).", "The learned potential PET-OMat, screening and relaxations of candidate slabs, 3 runs (at most 112 atoms): from 36 s (1 face) to 3.4 min (15 faces) on 16 vCPUs (AMD EPYC), summing to 5.2 min.", "r²SCAN relaxation in a fixed cell, 3 runs (cell with vacuum): from 51 s (36 atoms, 40 k-points, 4 steps) to 1.9 min (60 atoms, 21 k-points, 4 steps) on 16 vCPUs (Intel Xeon), summing to 4.1 min.", "r²SCAN relaxation in a fixed cell (24 atoms, 64 k-points, cell with vacuum, 4 steps): 2.7 min on 4 vCPUs (Intel Xeon 6975P-C).", "r²SCAN relaxation in a fixed cell (36 atoms, 40 k-points, cell with vacuum, 4 steps): 5 s on one H100 GPU.", "r²SCAN single point, 5 runs: from 40 s (12 atoms, 1,152 k-points) to 2.7 min (60 atoms, 40 k-points, cell with vacuum) on 16 vCPUs (Intel Xeon), summing to 7.9 min.", "r²SCAN single point, 3 runs: from 2.1 min (12 atoms, 1,260 k-points) to 4.5 min (24 atoms, 144 k-points, cell with vacuum) on 4 vCPUs, summing to 10 min.", "r²SCAN single point (36 atoms, 84 k-points, cell with vacuum): 5 s on one H100 GPU.", "Together these used 5.4 vCPU-hours and 11 s of an H100.", "These runs were for 5 cuts of its faces together."]}}